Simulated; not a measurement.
{"formula": "Fe6NiGe", "space_group": "C2/m", "property": "electric field gradients and quadrupole couplings", "method": {"name": "r²SCAN", "program": "our DFT code", "known_error": "In our tests on 74 crystals, none a known magnet or with a U, 83 quadrupole couplings lay typically 10% from the measured ones, but small ones can be far off, and in four salts with nearly degenerate d orbitals Fe's Mössbauer splittings were mostly 1.6 to 3 times too large."}, "notes": ["The gradients are for atoms at rest. Vzz is the tensor's principal value of largest size. A coupling is the size of eQVzz/h, for the isotope's tabulated quadrupole moment Q (Stone, IAEA, INDC(NDS)-0833, 2021). A site's number counts its element's sites in the structure's order.", "The gradient at Ni is less sure than the known error says. In our repeats of gradients over 0.3 × 10²¹ V/m² that passed our other checks, our DFT code's and VASP's sizes differed by over a quarter at 17 of 48 sites of Ni and 12 of 44 of Ir, against 4% of all others.", "The gradients are those of the magnetic state, whose order, uneven filling of the orbitals or slight distortion can give a site a gradient or an asymmetry that the structure's symmetry forbids. Where it makes a site's atoms differ, the largest is given. An NQR line leaves out the hyperfine field of that order, which would split it.", "The remaining notes are on the crystal's structure and ground state.", "r²SCAN puts the magnetic metals Cr, Fe and Co too low in energy beside many of their compounds, so one that has been made can seem unstable, most of all where that element is among its competing phases.", "r²SCAN can give a metal moments that are too large, or that the real one lacks, and can choose the wrong order."], "caution": "Some of these results are doubtful; see the notes after them.", "structure": {"cell": {"a": 7.172, "b": 3.968, "c": 7.224, "beta": 112.27}, "sites": [["Fe", "4i", 0.1237, 0, 0.3685], ["Fe", "4i", 0.2468, 0, 0.7457], ["Fe", "4i", 0.3745, 0, 0.1194], ["Ni", "2a", 0, 0, 0], ["Ge", "2d", 0, 0.5, 0.5]], "relaxed_in": "r²SCAN", "starting_structure": "a calculated one from the Alexandria database"}, "values": {"sites": {"Fe1": {"Vzz_1e21_V_per_m2": 0.8, "asymmetry": 0.3}, "Fe2": {"Vzz_1e21_V_per_m2": 0.49, "asymmetry": 0.65}, "Fe3": {"Vzz_1e21_V_per_m2": 1.39, "asymmetry": 0.67}, "Ni": {"Vzz_1e21_V_per_m2": 1.73, "asymmetry": 0.17, "isotope": "61Ni", "quadrupole_coupling_size_MHz": 6.76, "highest_NQR_line_MHz": 3.39}, "Ge": {"Vzz_1e21_V_per_m2": 1.24, "asymmetry": 0.1, "Vzz_axis": "along c", "isotope": "73Ge", "quadrupole_coupling_size_MHz": 5.85, "highest_NQR_line_MHz": 0.975}}}, "ground_state": {"method": "r²SCAN", "program": "our DFT code", "energy_above_hull_meV_per_atom": 68, "magnetic_order": "ferromagnetic"}, "notes_on_the_results": {"notes": ["By Löwdin's projections, Ge's p orbital along the axis of Vzz holds 1.18 electrons, and the two across it 1.18 each on average. These counts move charge from anions to cations, so they compare only between sites with like neighbours, and to about 0.03 electron. In our tests an imbalance of under 0.2 electron followed the gradient poorly.", "At Fe1, Fe2, Fe3 and Ni, a coarser mesh of k-points may change the gradient by up to a quarter, or by 0.04 × 10²¹ V/m² where it is small.", "The remaining notes are on the crystal's structure and ground state.", "Started from a learned potential's guess instead, DFT relaxes the crystal into another form, with space group C2/m and 11.87 Å³ per atom, which is 19 meV per atom lower, and which the energy above the hull doesn't count."]}, "run_times": {"this_property": ["Our DFT code, r²SCAN single point with electric field gradients, 2 runs (8 atoms, spin-polarised): 2.9 min (1,920 k-points) and 4.5 min (4,200 k-points) on 16 vCPUs (Intel Xeon).", "Our DFT code, r²SCAN single point (8 atoms, 980 k-points, spin-polarised): 80 s on 16 vCPUs (Intel Xeon).", "Together these used 2.3 vCPU-hours."]}}